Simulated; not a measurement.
{"formula": "EuTl3", "space_group": "Pm-3m", "property": "electric field gradients and quadrupole couplings", "method": {"name": "r²SCAN", "program": "dft", "known_error": "In our tests on 74 crystals, none a known magnet or with a U, 83 quadrupole couplings lay typically 10% from the measured ones, but small ones can be far off, and in four salts with nearly degenerate d orbitals Fe's Mössbauer splittings were mostly 1.6 to 3 times too large."}, "notes": ["The gradients are for atoms at rest. Vzz is the tensor's principal value of largest size.", "Spin–orbit coupling is left out, which can move the gradients at and beside Eu and Tl. In our tests it moved some heavy elements' by next to nothing, and Bi's in Bi₂Se₃ by over half.", "We haven't compared a gradient at Tl with measurement, so the known error doesn't cover it.", "The gradients are those of the magnetic state, whose order, uneven filling of the orbitals or slight distortion can give a site a gradient or an asymmetry that the structure's symmetry forbids. Where it makes a site's atoms differ, the largest is given.", "The remaining notes are on the crystal's structure and ground state.", "r²SCAN puts Eu's filled 4f levels too high, which narrows the gap of a compound of divalent Eu or closes it, and its volume can be 5% too small.", "r²SCAN can choose the wrong magnetic order in a metal."], "structure": {"cell": {"a": 4.851}, "sites": [["Eu", "1a", 0, 0, 0], ["Tl", "3c", 0, 0.5, 0.5]], "relaxed_in": "r²SCAN", "starting_structure": "a calculated one from the Materials Project"}, "values": {"sites": {"Eu": {"Vzz_1e21_V_per_m2": 0.0}, "Tl": {"Vzz_1e21_V_per_m2": 20.5, "asymmetry": 0.0, "Vzz_axis": "along ⟨100⟩"}}}, "ground_state": {"method": "r²SCAN", "program": "dft", "energy_above_hull_meV_per_atom": 0, "magnetic_order": "antiferromagnetic"}, "notes_on_the_results": {"notes": ["Among the atoms of Tl, Vzz lies along 3 different directions.", "By Löwdin's projections, Tl's p orbital along the axis of Vzz holds 0.48 electrons, and the two across it 0.62 each on average. These counts move charge from anions to cations, so they compare only between sites with like neighbours, and to about 0.03 electron. In our tests an imbalance of under 0.2 electron followed the gradient poorly."]}, "run_times": {"this_property": ["r²SCAN single point with electric field gradients, 2 runs (8 atoms, spin-polarised): 12 s (1,024 k-points) and 16 s (12×12×12 k-mesh) on 16 vCPUs (AMD EPYC).", "r²SCAN single point (8 atoms, 1,024 k-points, spin-polarised): 11 s on 16 vCPUs (AMD EPYC).", "Together these used 10 vCPU-minutes."]}}